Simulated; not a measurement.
{"formula": "TaOCl2", "space_group": "C2/m", "property": "refractive index and optical absorption", "method": {"name": "r²SCAN+rVV10 by independent particles, moved to HSE06's gap, without excitons, local fields, phonons or spin–orbit coupling", "program": "dft", "known_error": "In our tests on 54 crystals with direct gaps over 1.2 eV, it missed the refractive index measured below the gap by 3% on average, while Abbe numbers were about a quarter too high, and absorption near the edge was often only half the measured."}, "notes": ["Local fields would lower the index and the absorption most for light polarised perpendicular to its layers. In our tests on four layered semiconductors, that index less the one within the layers was 0.2 to 0.6 too high, so a large birefringence may be half the real one, and a small one many times too small or of the wrong sign.", "The onsets share the error of HSE06's gap. We have no test on such crystals, and in our tests on other compounds of early transition metals HSE06 was usually wider than the measured gap, mostly an edge of absorption, by 0.4 to 1.0 eV.", "Coordinates of k are in the reciprocal axes of the conventional cell.", "The remaining notes are on the crystal's structure and ground state.", "The gap of a halide in r²SCAN+rVV10 is typically 25 to 35% too narrow, by our tests."], "caution": "Some of these results are doubtful; see the notes after them.", "structure": {"cell": {"a": 12.975, "b": 3.831, "c": 6.641, "beta": 105.46}, "sites": [["Ta", "4i", -0.0002, 0, 0.2181], ["O", "4i", 0.4986, 0, 0.2303], ["Cl", "4i", 0.1348, 0, 0.569], ["Cl", "4i", 0.1562, 0, 0.0827]], "relaxed_in": "r²SCAN+rVV10", "starting_structure": "a calculated one from the Open Quantum Materials Database"}, "values": {"refractive_index_at_long_wavelengths": 2.22, "electronic_permittivity": 4.95, "refractive_index_at_589_nm": 2.38, "refractive_index_at_589_nm_by_polarisation": {"perpendicular to the bc plane": 2.08, "along b": 2.37, "along c": 2.65}, "birefringence_at_long_wavelengths": 0.42, "birefringence_at_589_nm": 0.573, "abbe_number": null, "onset_of_direct_absorption_at_1_per_μm_eV": 2.12, "onset_above_band_gap_eV": 0.3, "onset_of_direct_absorption_at_10_per_μm_eV": 3.66, "direct_absorption_at_589_nm_per_μm": 0.89, "efficiency_of_an_ideal_solar_cell_0.5_μm_thick_by_direct_absorption_percent": 7.8}, "ground_state": {"method": "r²SCAN+rVV10", "program": "dft", "energy_above_hull_meV_per_atom": 0, "magnetic_order": "none"}, "notes_on_the_results": {"notes": ["Every transition is moved up by 0.68 eV, which makes the least direct gap 1.91 eV, as in HSE06. The band gap in HSE06 is 1.82 eV, and without phonons nothing is absorbed between the two.", "The transition across r²SCAN+rVV10's least direct gap, at the zone-boundary point k = (1, 0, −0.5), is forbidden or nearly so: its Kane energy 2|p|²/m is under 0.01 eV. The first transition at that point whose mean Kane energy is 1 eV or more lies 1.92 eV higher.", "Some polarisation reaches 1 per μm at 2.04 eV, and each has done so by 3.75 eV. But they don't all reach it at once until 4.26 eV.", "Up to 9 eV, the mean ε₂, smoothed by 0.1 eV, has peaks of 0.19 at 2.2 eV, 7.3 at 3.8 eV, 4.4 at 4.9 eV and 5.8 at 8.4 eV.", "Light of 589 nm lies above the direct gap, so the index there is the real part of a complex one, which we haven't tested and which can change fast with the wavelength. The mean index rises by 0.0753 from 656 to 486 nm, for an Abbe number of 18.3, which doesn't count, since the crystal absorbs at or near those wavelengths.", "Sunlight (AM1.5G) offers 19.2 mA/cm² above the band gap of 1.82 eV, of which a film 500 nm thick on a mirror, with no reflection at its front, absorbs 5.7 by direct transitions. With only the radiative loss of a perfect absorber with that gap, a film's efficiency would be 7.8%."]}, "run_times": {"this_property": ["HSE06 single point with band energies (8 atoms, 108 k-points, bands at 5 k-points): 10 s on 16 vCPUs (AMD EPYC).", "r²SCAN+rVV10 single point with independent-particle optics (8 atoms, 120 k-points, 60-point k-mesh for the optics, 75 bands, k·p interpolation between the k-points): 48 s on 4 vCPUs (Intel Xeon).", "r²SCAN+rVV10 single point with independent-particle optics (8 atoms, 120 k-points, 1 k-point for the optics, 22 empty bands): 10 s on 4 vCPUs (AMD EPYC).", "Together these used 6.5 vCPU-minutes."]}}